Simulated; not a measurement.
{"what": "The passage of one Al atom through monolayer GaS with no defect.", "series": ["Metals through monolayer GaS with no defect (the metal changes)", "Al through openings in monolayer GaS (the opening changes)", "Al through sheets with no defect (the sheet changes)"], "method": "Plane-wave PAW DFT in our DFT code, with a smooth cutoff about 360 eV, Gaussian smearing of 0.01 eV, a dipole correction and a search for lower electronic states at each minimum and top. Structures, and every value that names no other method, are from r²SCAN+rVV10 on Γ alone, at its own lattice constant. The values of HSE06+rVV10, rev-vdW-DF2, RPBE are single points at those structures, and not their own minima or saddles. HSE06's rVV10 has our DFT code's own fitted damping. RPBE has no dispersion. Each value under energies includes the change that r²SCAN+rVV10 gave on a Γ-centred 3×3 k-mesh. The periodic cell is neutral, with one guest, and the sheet free-standing, with no substrate, metal film or field. Energies are static, with no zero-point or thermal terms, and with collinear spin and no spin–orbit coupling.", "search": "The learned potential PET-MAD-S 1.6 proposed the structures: it dropped the atom on up to ten spots of each face (or of one, where they're alike) and put it at 16 random places in the sheet, all within 2.7 Å of the cell's middle, and relaxed 4 ways through, of which 1 had its minima relaxed in DFT. The minima and tops given here were then relaxed in r²SCAN+rVV10, with every atom free and the cell fixed, the tops by a climbing elastic band. The atom was also dropped on any of the usual sites that those lacked in r²SCAN+rVV10 itself. The path is the lowest over all those hops, which may be joined through copies by symmetry. Hops that looked far lower than the highest weren't climbed. No path was tried on which the atom stays behind in place of one of the sheet's, so a lower route may exist.", "lab_check": "The barriers are unchecked, as we found no measured one for a metal's passage through a known opening. Against related measurements, mostly on supported sheets or bulk crystals, r²SCAN+rVV10 missed two of our marks. Taking a top under the free atom's energy plus 0.3 eV as passable, it gave 4 of 5 reported outcomes (3 of them inferred with DFT's help), but not the only one that was blocked, Au at bilayer silica. For K on graphene it gave a binding 46% (0.46 eV) stronger, and a height just over 7% lower, than those on graphite, against marks of 25% and 7%. It met our marks on 6 bond lengths in graphene's holes (1.2% off on average; 4 are EXAFS fits of N-doped carbon powders) and on adatoms' sites and magnetism (5 of 6 right, but not Co's site).", "known_errors": "The search can miss a lower path or minimum. A second one, with other random starts and twice the effort, moved 5 of 58 random cases' barriers by over 0.1 eV: one down by 0.4 eV (53%), and four up by 8 to 14%. Another learned potential led DFT to a barrier over 0.1 eV lower in 2 of 27 (by 4 to 5%), and to such a deeper minimum in 1 of 28 (by 7% of its binding). Cells about twice as large moved 10 barriers by 0.05 eV on average (1.5% of their mean, but 45% of the smallest), and their binding energies by up to 7%, though the cases that depend most on the k-mesh weren't among them. In 4 cases VASP, on the same structures, differed by up to 0.02 eV in the barrier (at most 8%) and up to 0.13 eV in the binding energy (29% of that one).", "definitions": "A minimum counts if the guest has pulled none of the sheet's atoms from its place, or else only where no other was found. A landing is the lowest such one that an atom dropped from that side relaxed into, which can lie within the sheet, or at which the proposed paths stopped at over 2.8 Å from the middle on that side, if the way from there has the same top. A barrier is the path's top over that landing, so it leaves out the energy to get away again afterwards. The binding energy is the free atom's and the empty sheet's, less that of the deepest minimum that counts, which needn't lie on the path. A height is over the sheet's middle plane, as that lies about the atom. The solid metal is fcc Al. An atom is out of its place if it has lost over half of its bonds or, except at a landing, if the guest has taken its site. Such exchanges weren't searched for, and can lie much deeper.", "empty_sheet": {"cell": "Ga32S32", "unstrained_lattice_constant_A": 3.577, "faces_are_alike": true, "widest_straight_channel_radius_to_the_nuclei_A": 2.06, "cell_moment_muB": {"r²SCAN+rVV10": 0.0, "HSE06+rVV10": 0.0, "rev-vdW-DF2": 0.0, "RPBE": 0.0}, "highest_filled_and_lowest_empty_level_from_the_upper_vacuum_eV": {"r²SCAN+rVV10": [-6.58, -3.68], "HSE06+rVV10": [-6.94, -3.62]}}, "free_atom_moment_muB": {"r²SCAN+rVV10": 1.0, "HSE06+rVV10": 1.0, "rev-vdW-DF2": 1.0, "RPBE": 1.0}, "energies": {"barrier_from_above_eV": {"r²SCAN+rVV10": 1.22, "HSE06+rVV10": 1.24, "rev-vdW-DF2": 1.62, "RPBE": 1.63}, "binding_energy_eV": {"r²SCAN+rVV10": 0.8, "HSE06+rVV10": 0.89, "rev-vdW-DF2": 1.0, "RPBE": 0.59}, "top_over_the_free_atom_eV": {"r²SCAN+rVV10": 0.42, "HSE06+rVV10": 0.35, "rev-vdW-DF2": 0.62, "RPBE": 1.05}, "deepest_minimum_over_the_solid_metal_eV": {"r²SCAN+rVV10": 2.93}, "top_over_the_solid_metal_eV": {"r²SCAN+rVV10": 4.15}}, "agreement": {"barrier_from_above": "The 4 functionals span 0.41 eV (34% of r²SCAN+rVV10's value), and agree on the sign.", "binding_energy": "The 4 functionals span 0.41 eV (51% of r²SCAN+rVV10's value), and agree on the sign.", "top_over_the_free_atom": "The 4 functionals span 0.70 eV (167% of r²SCAN+rVV10's value), and agree on the sign."}, "rates": {"about": "log₁₀ of the passages a second of an atom at the upper landing, by Arrhenius's law with an assumed, and not calculated, attempt frequency of 10¹³ per second. It leaves out getting away on the far side, and the atom's leaving by easier ways.", "at_100_C": {"r²SCAN+rVV10": -3.5, "HSE06+rVV10": -3.7, "rev-vdW-DF2": -8.9, "RPBE": -9.0, "spread_in_decades": 5.5}, "at_400_C": {"r²SCAN+rVV10": 3.9, "HSE06+rVV10": 3.7, "rev-vdW-DF2": 0.9, "RPBE": 0.8, "spread_in_decades": 3.1}}, "landing_from_above": {"height_A": 4.19, "nearest_neighbours_A": {"S": [2.69, 2.75, 2.75]}, "guest_hirshfeld_moment_muB": 0.15, "guest_bader_charge_e": 0.8, "largest_move_of_a_sheet_atom_A": 0.31, "cell_moment_muB": {"r²SCAN+rVV10": 1.0, "HSE06+rVV10": 1.0, "rev-vdW-DF2": 1.0, "RPBE": 1.0}, "highest_filled_and_lowest_empty_level_from_the_upper_vacuum_eV": {"r²SCAN+rVV10": [-4.11, -3.67], "HSE06+rVV10": [-4.17, -3.55]}}, "top_of_the_path": {"height_A": -0.23, "nearest_neighbours_A": {"S": [2.27, 2.33], "Ga": [2.38, 2.58]}, "guest_hirshfeld_moment_muB": 0.17, "guest_bader_charge_e": 1.77, "sheet_bonds_opened": ["Ga–S from 2.33 to 3.49 Å"], "largest_move_of_a_sheet_atom_A": 0.73, "cell_moment_muB": {"r²SCAN+rVV10": 1.0, "HSE06+rVV10": 1.0, "rev-vdW-DF2": 1.0, "RPBE": 1.0}, "highest_filled_and_lowest_empty_level_from_the_upper_vacuum_eV": {"r²SCAN+rVV10": [-4.81, -4.22], "HSE06+rVV10": [-4.98, -4.14]}, "energy_of_bending_the_sheet_alone_eV": 3.06}, "path": {"about": "From above to below, in r²SCAN+rVV10, without the finer mesh. Energies count from the landing from above, and the images' include the smearing's entropy.", "steps": [{"minimum_eV": 0.0, "height_A": 4.19, "nearest_neighbours_A": {"S": [2.69, 2.75, 2.75]}}, {"hop": "climbed", "top_eV": 0.98, "images_height_A": [4.19, 4.34, 3.66, 3.02, 2.55, 2.4, 2.68, 2.11], "images_eV": [0.0, 0.12, 0.65, 0.73, 0.98, 0.62, 0.28, 0.19], "images_cell_moment_muB": [1.0, 1.0, 1.0, 1.0, 1.0, 1.0, 1.0, 1.0]}, {"minimum_eV": 0.19, "height_A": 2.11, "nearest_neighbours_A": {"S": [2.27, 2.28, 2.29], "Ga": [2.38]}}, {"hop": "climbed", "top_eV": 1.02, "images_height_A": [2.11, 2.66, 2.65, 2.47, 2.41, 2.35, 2.35], "images_eV": [0.19, 0.24, 0.3, 0.63, 1.02, 0.61, 0.41], "images_cell_moment_muB": [1.0, 1.0, 1.0, 1.0, 1.0, 1.0, 1.0]}, {"minimum_eV": 0.41, "height_A": 2.35, "nearest_neighbours_A": {"S": [2.09], "Ga": [2.46, 2.46]}}, {"hop": "climbed", "top_eV": 1.18, "images_height_A": [2.35, 1.28, 0.59, 0.3, 0.22, 0.03], "images_eV": [0.41, 0.64, 1.04, 1.18, 1.05, 0.96], "images_cell_moment_muB": [1.0, 1.0, 1.0, 1.0, 1.0, 1.0]}, {"minimum_eV": 0.96, "height_A": 0.03, "nearest_neighbours_A": {"S": [2.26, 2.29], "Ga": [2.45]}}, {"hop": "climbed", "top_eV": 1.19, "images_height_A": [0.03, 0.09, -0.09, -0.12, -0.23, -0.1], "images_eV": [0.96, 1.16, 1.16, 1.15, 1.19, 1.13], "images_cell_moment_muB": [1.0, 1.0, 1.0, 1.0, 1.0, 1.0]}, {"minimum_eV": 1.13, "height_A": -0.1, "nearest_neighbours_A": {"S": [2.4, 2.43], "Ga": [2.41, 2.56]}}, {"hop": "climbed", "top_eV": 1.19, "images_height_A": [-0.1, -0.23, -0.11, -0.55, -0.53, -0.03], "images_eV": [1.13, 1.19, 1.04, 1.06, 1.07, 0.96], "images_cell_moment_muB": [1.0, 1.0, 1.0, 1.0, 1.0, 1.0]}, {"minimum_eV": 0.96, "height_A": -0.03, "nearest_neighbours_A": {"S": [2.26, 2.29], "Ga": [2.45]}}, {"hop": "a copy of another by symmetry", "top_eV": 1.18, "images_height_A": [-0.03, -0.22, -0.3, -0.59, -1.28, -2.35], "images_eV": [0.96, 1.05, 1.18, 1.04, 0.64, 0.41], "images_cell_moment_muB": [1.0, 1.0, 1.0, 1.0, 1.0, 1.0]}, {"minimum_eV": 0.41, "height_A": -2.35, "nearest_neighbours_A": {"S": [2.09], "Ga": [2.46, 2.46]}}, {"hop": "a copy of another by symmetry", "top_eV": 1.02, "images_height_A": [-2.35, -2.35, -2.41, -2.47, -2.65, -2.66, -2.11], "images_eV": [0.41, 0.61, 1.02, 0.63, 0.3, 0.24, 0.19], "images_cell_moment_muB": [1.0, 1.0, 1.0, 1.0, 1.0, 1.0, 1.0]}, {"minimum_eV": 0.19, "height_A": -2.11, "nearest_neighbours_A": {"S": [2.27, 2.28, 2.29], "Ga": [2.38]}}, {"hop": "a copy of another by symmetry", "top_eV": 0.98, "images_height_A": [-2.11, -2.68, -2.4, -2.55, -3.02, -3.66, -4.34, -4.19], "images_eV": [0.19, 0.28, 0.62, 0.98, 0.73, 0.65, 0.12, 0.0], "images_cell_moment_muB": [1.0, 1.0, 1.0, 1.0, 1.0, 1.0, 1.0, 1.0]}, {"minimum_eV": 0.0, "height_A": -4.19, "nearest_neighbours_A": {"S": [2.69, 2.75, 2.75]}}]}, "structures": {"about": "Cartesian positions in Å, from r²SCAN+rVV10, of the guest and of 24 of the sheet's atoms about its way.", "cell": [[14.308, 0.0, 0.0], [-7.154, 12.391, 0.0], [0.0, 0.0, 19.0]], "empty": ["Ga 0.00 2.07 1.22", "Ga 0.00 2.07 -1.22", "S 1.79 1.03 2.29", "S 1.79 1.03 -2.29", "Ga 1.79 -1.03 1.22", "Ga 1.79 -1.03 -1.22", "S 3.58 -2.07 2.29", "S 3.58 -2.07 -2.29", "Ga -3.58 -4.13 1.22", "Ga -3.58 -4.13 -1.22", "S -1.79 -5.16 2.29", "S -1.79 -5.16 -2.29", "S -3.58 -2.07 2.29", "S -3.58 -2.07 -2.29", "S -1.79 1.03 2.29", "S -1.79 1.03 -2.29", "Ga 0.00 -4.13 1.22", "Ga 0.00 -4.13 -1.22", "S 1.79 -5.16 2.29", "S 1.79 -5.16 -2.29", "Ga -1.79 -1.03 1.22", "Ga -1.79 -1.03 -1.22", "S 0.00 -2.07 2.29", "S 0.00 -2.06 -2.29"], "landing_from_above": ["Al -0.21 -0.12 4.21", "Ga 0.04 2.06 1.23", "Ga 0.08 2.06 -1.21", "S 1.62 0.93 2.53", "S 1.86 1.07 -2.31", "Ga 1.80 -0.99 1.23", "Ga 1.83 -0.96 -1.21", "S 3.57 -2.06 2.29", "S 3.58 -2.06 -2.27", "Ga -3.59 -4.14 1.22", "Ga -3.57 -4.12 -1.22", "S -1.81 -5.19 2.28", "S -1.77 -5.14 -2.29", "S -3.59 -2.07 2.31", "S -3.57 -2.06 -2.31", "S -1.80 1.01 2.28", "S -1.74 1.05 -2.27", "Ga -0.02 -4.19 1.22", "Ga 0.01 -4.12 -1.22", "S 1.78 -5.17 2.31", "S 1.80 -5.16 -2.28", "Ga -1.84 -1.06 1.18", "Ga -1.78 -1.03 -1.25", "S -0.03 -2.07 2.27", "S 0.04 -2.04 -2.26"], "top_of_the_path": ["Al -0.71 -2.31 -0.32", "Ga -0.02 2.08 1.30", "Ga -0.01 1.99 -1.15", "S 1.82 1.06 2.32", "S 1.78 1.01 -2.31", "Ga 1.89 -0.92 1.14", "Ga 2.01 -1.06 -1.29", "S 3.55 -2.07 2.27", "S 3.74 -2.09 -2.38", "Ga -3.56 -4.08 1.22", "Ga -3.50 -4.06 -1.21", "S -1.79 -5.21 2.26", "S -1.82 -5.21 -2.40", "S -3.70 -2.12 2.51", "S -3.71 -2.02 -2.31", "S -1.80 1.28 2.59", "S -1.80 1.02 -2.24", "Ga -0.08 -4.47 0.96", "Ga 0.20 -4.56 -1.49", "S 1.75 -5.10 2.22", "S 2.05 -5.37 -2.55", "Ga -2.27 -0.65 1.46", "Ga -2.40 -0.75 -0.93", "S -0.09 -1.89 1.89", "S 0.38 -2.35 -2.31"]}, "run_times": ["relaxation with r²SCAN+rVV10 in our DFT code (4 atoms): 8 s on 8 vCPUs (AMD EPYC).", "starting structures, relaxed by the learned potential PET-MAD-S 1.6 (64 atoms): 28 s on 4 vCPUs (AMD EPYC).", "r²SCAN+rVV10 relaxations in our DFT code, with searches for lower electronic states, 11 runs (64 to 65 atoms): 24 to 171 s each on 16 vCPUs (AMD EPYC, Intel Xeon).", "a search for resting places and paths, by the learned potential PET-MAD-S 1.6 (65 atoms): 1,037 s on 8 vCPUs (AMD EPYC).", "r²SCAN+rVV10 climbing elastic band in our DFT code, with a search for lower electronic states at its top, 5 runs (65 atoms): 611 to 1,196 s each on 16 vCPUs (AMD EPYC, Intel Xeon).", "single points in our DFT code, with searches for lower electronic states, by r²SCAN+rVV10, rev-vdW-DF2, RPBE, 4 runs (1 to 65 atoms): 168 to 573 s each on 16 vCPUs (AMD EPYC).", "HSE06+rVV10 single point in our DFT code, started from r²SCAN+rVV10's, with searches for lower electronic states, 4 runs (1 to 65 atoms): 22 to 34 s each on one H200.", "single points in our DFT code, with searches for lower electronic states, by r²SCAN+rVV10 (64 atoms): 28 s on 16 vCPUs (AMD EPYC).", "r²SCAN+rVV10 relaxation of the solid metal in our DFT code (1 atoms): 15 s on 8 vCPUs (AMD EPYC)."]}